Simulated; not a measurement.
{"formula": "TaMo9", "space_group": "P2_1/m", "property": "electric field gradients and quadrupole couplings", "method": {"name": "r²SCAN", "program": "dft", "known_error": "In our tests on 74 crystals, 83 quadrupole couplings of various elements lay typically 10% from the measured ones, and within 25% four times in five, though small ones can be far off."}, "notes": ["Spin–orbit coupling is left out, which can move the gradients at and beside Ta. In our tests it moved some heavy elements' by next to nothing, and Bi's in Bi₂Se₃ by over half."], "caution": "Some of these results are doubtful; see the notes after them.", "values": {"sites": null}, "structure": {"cell": {"a": 7.757, "b": 4.471, "c": 9.495, "beta": 105.81}, "sites": [["Ta", "2e", 0.0499, 0.25, 0.3996], ["Mo", "2e", 0.1538, 0.25, 0.7045], ["Mo", "2e", 0.251, 0.25, 0.9996], ["Mo", "2e", 0.3511, 0.25, 0.2973], ["Mo", "2e", 0.4506, 0.25, 0.6002], ["Mo", "2e", 0.551, 0.25, 0.9012], ["Mo", "2e", 0.6488, 0.25, 0.1994], ["Mo", "2e", 0.7445, 0.25, 0.4995], ["Mo", "2e", 0.8497, 0.25, 0.8016], ["Mo", "2e", 0.9495, 0.25, 0.0971]], "relaxed_in": "r²SCAN", "starting_structure": "a guess, made by putting other elements into another crystal's structure, and relaxing or resizing it with learned potentials"}, "ground_state": {"method": "r²SCAN", "program": "dft", "energy_above_hull_meV_per_atom": 3, "magnetic_order": "none"}, "notes_on_the_results": {"notes": ["The gradients are for atoms at rest. Vzz is the tensor's principal value of largest size, in 10²¹ V/m², and η its asymmetry. C_Q is the size of eQVzz/h, for ⁹⁵Mo, which has spin 5/2 and Q = −22 mb (Stone, IAEA, INDC(NDS)-0833, 2021). A site's number counts its element's sites in the structure's order. None is given as a value, since a gradient at Mo didn't settle.", "At Mo1, Vzz = +0.38 at 23° to its shortest bond (to Mo) and η = 0.21, so ⁹⁵Mo has C_Q = 0.204 MHz and its highest NQR line at 0.061 MHz. A coarser mesh of k-points changes it by 19%.", "The gradient at Mo2 didn't settle, since its Vzz of about +0.23 changes by 0.07 on a coarser mesh of k-points.", "The gradient at Mo3 didn't settle, since its Vzz of about +0.22 changes by 0.12 on a coarser mesh of k-points.", "At Mo4, Vzz = −0.83 at 59° to its shortest bond (to Mo) and η = 0.12, so ⁹⁵Mo has C_Q = 0.440 MHz and its highest NQR line at 0.132 MHz. A coarser mesh of k-points changes it by 13%.", "At Mo5, Vzz = −0.44 at 56° to its shortest bond (to Mo) and η = 0.93, so ⁹⁵Mo has C_Q = 0.235 MHz and its highest NQR line at 0.063 MHz. A coarser mesh of k-points changes it by 16%.", "At Mo6, Vzz = −0.91 at 51° to its shortest bond (to Mo) and η = 0.34, so ⁹⁵Mo has C_Q = 0.484 MHz and its highest NQR line at 0.142 MHz. A coarser mesh of k-points changes it by 11%.", "The gradient at Mo7 didn't settle, since its Vzz of about −0.14 changes by 0.11 on a coarser mesh of k-points.", "At Mo8, Vzz = +0.74 at 55° to its shortest bond (to Mo) and η = 0.16, so ⁹⁵Mo has C_Q = 0.391 MHz and its highest NQR line at 0.117 MHz. A coarser mesh of k-points changes it by 8%.", "At Mo9, Vzz = +0.49 at 58° to its shortest bond (to Mo) and η = 0.09, so ⁹⁵Mo has C_Q = 0.261 MHz and its highest NQR line at 0.078 MHz. A coarser mesh of k-points changes it by 22%.", "By Löwdin's projections, Mo4's d orbitals hold 5.22 electrons, and dxy + dx²−y² − (dxz + dyz)/2 − dz² is 0.00, with z along the axis of Vzz; Mo6's d orbitals hold 5.22 electrons, and dxy + dx²−y² − (dxz + dyz)/2 − dz² is 0.00, with z along the axis of Vzz; Mo8's d orbitals hold 5.21 electrons, and dxy + dx²−y² − (dxz + dyz)/2 − dz² is 0.00, with z along the axis of Vzz. These counts move charge from anions to cations, so they compare only between sites with like neighbours, and to about 0.03 electron. A positive imbalance makes Vzz more positive, but uneven p orbitals, which aren't counted, often outweigh it.", "Vzz at other sites: Ta +1.53.", "At another element's site that isn't called unsure, a coarser mesh of k-points may change the gradient by up to a quarter, or by 0.04 × 10²¹ V/m² where it is small."]}, "run_times": {"this_property": ["r²SCAN single point with electric field gradients, 2 runs (20 atoms): 30 s (280 k-points) and 60 s (576 k-points) on 16 vCPUs (Intel Xeon).", "r²SCAN single point (20 atoms, 280 k-points): 40 s on 16 vCPUs (AMD EPYC).", "Together these used 35 vCPU-minutes."]}}